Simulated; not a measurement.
{"formula": "Zr9Mo4Rh", "space_group": "P6_3/mmc", "property": "optical response and colour of a metal", "method": {"name": "r²SCAN", "program": "dft", "known_error": "In our tests on 21 metals, its reflectance near 633 nm missed the measured one by 4 percentage points in the median, but by 19 to 28 in copper, TiN and AuAl₂, and in an earlier test by 38 in VN."}, "notes": ["The spectrum is that of independent particles, without local fields or spin–orbit coupling. The free electrons' damping isn't calculated, but taken as 0.1 eV. The transitions between bands are smeared by 0.1 eV, and their lifetimes, which would smooth peaks and dips, are left out.", "A reflectance is a flat surface's at normal incidence, and the colour is that of its mirror reflection in daylight. They and ε are means over polarisations. The film is free-standing and has that mean ε, and the sunlight is AM1.5G. The sphere is far smaller than the wavelength, and a value for a range is a mean over photon energy.", "The lowest plasmon is taken as the first energy at which ε₁ rises through zero with an ε₂ under 2, or under 5 if that zero is sharp. The strongest peak of energy loss can lie far higher. Over 8 eV ε₁ often grazes zero, so the plasmon can be many eV wide, and another zero could have counted. Its energy hasn't been tested against measurement."], "structure": {"cell": {"a": 8.859, "c": 8.45}, "sites": [["Zr", "6h", 0.5434, 0.0868, 0.25], ["Zr", "12k", 0.1979, 0.3958, 0.0543], ["Mo", "2a", 0, 0, 0], ["Mo", "6h", 0.8907, 0.7814, 0.25], ["Rh", "2c", "1/3", "2/3", 0.25]], "relaxed_in": "r²SCAN", "starting_structure": "a guess, made by putting other elements into another crystal's structure, and relaxing or resizing it with learned potentials"}, "values": {"unscreened_plasma_energy_of_free_electrons_eV": 2.19, "polarisation_of_plasmon_and_onset": "none, as they are those of the mean ε", "lowest_plasmon_eV": 18.33, "interband_onset_eV": null, "reflectance_percent": {"450 nm": 57, "550 nm": 58, "633 nm": 62, "650 nm": 63}, "permittivity_at_633_nm": {"ε1": -4.9, "ε2": 28}, "interband_ε2": {"0.5 eV": 120, "0.75 eV": 75, "1 eV": 55, "1.25 eV": 42, "1.5 eV": 38, "2 eV": 27, "3 eV": 19, "5 eV": 10}, "plasmonic_quality_−ε1/ε2_at_633_nm": 0.18, "colour_CIELAB": {"L*": 82, "a*": 1, "b*": 1, "C*": 2}, "sunlight_absorbed_by_an_opaque_piece_percent": 36, "daylight_through_a_10_nm_film_percent": 17, "width_of_hyperbolic_range_eV": 0.0, "absorption_of_a_small_sphere_in_water_um2_per_um3": {"400 to 700 nm": 12, "700 to 1350 nm": 3.6}, "mean_interband_ε2_from_800_to_2500_nm": 61}, "ground_state": {"method": "r²SCAN", "program": "dft", "energy_above_hull_meV_per_atom": 6, "magnetic_order": "none"}, "notes_on_the_results": {"notes": ["The mean ε₁ first rises through zero at 0.20 eV, but with an ε₂ of 254 that is too damped to count as a plasmon. The lowest zero that is sharp, or has little loss, is the plasmon at 18.33 eV.", "The mean ε₂ of the transitions between bands is already over 1 at 0.3 eV, the lowest energy that is looked at, so no onset is given. A clear window, in which it stays under 1 just above the plasmon, is looked for only where the plasmon lies under 5 eV.", "At 633 nm, depending on the polarisation, it reflects 64% across c and 60% along c, a contrast of 4 points.", "The absorption of a small sphere of it in water has no strong, clear peak between 0.5 and 5 eV, but rises to 51 μm² per μm³ by 5 eV. The sphere's plasmon needs ε₁ near −3.5 and a small ε₂.", "From 2.11 eV to 2.51 eV, ε₁ is negative for one polarisation and positive for another, and that is the widest of several such stretches. But to count as hyperbolic it has to be larger in size than ε₂ in both, and no such range is 0.05 eV wide. Within that stretch it comes nearest at 2.32 eV, where ε is −5.1 + 22i across c and 4.9 + 26i along c."]}, "run_times": {"this_property": ["r²SCAN single point with independent-particle optics (28 atoms, 5×5×5 k-mesh, 485 bands, k·p interpolation between the k-points): 80 s on 16 vCPUs (AMD EPYC)."]}}